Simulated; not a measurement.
{"formula": "CaYCuTeS2", "space_group": "Cmcm", "property": "elastic stiffness", "method": {"name": "r²SCAN, from the stresses under strains of about 1% with the atoms relaxed, at 0 K", "program": "dft", "known_error": "In our tests of r²SCAN on semiconductors and insulators without moments, the bulk modulus was typically 6% from the measured one (167 crystals), and the shear modulus 4%, mostly too high (57)."}, "notes": ["The constants are the independent ones, in Voigt's notation, with x along a and y in the plane of a and b.", "The values leave out spin–orbit coupling.", "The remaining notes are on the crystal's structure and ground state.", "r²SCAN puts Cu's and Ag's filled d levels too high, so such a compound's gap is typically 0.6 to 1.1 eV too narrow, and can close."], "structure": {"cell": {"a": 3.942, "b": 13.579, "c": 10.979}, "sites": [["Ca", "4c", 0, 0.2062, 0.25], ["Y", "4a", 0, 0, 0], ["Cu", "4c", 0, 0.5173, 0.25], ["Te", "4c", 0, 0.8916, 0.25], ["S", "8f", 0, 0.3774, 0.5851]], "relaxed_in": "r²SCAN", "starting_structure": "a calculated one from the Open Quantum Materials Database"}, "values": {"bulk_modulus_GPa": null, "shear_modulus_GPa": null, "young_modulus_GPa": null, "poisson_ratio": null, "elastically_stable": null, "elastic_constants_GPa": {"C11": 137, "C12": 27.7, "C13": 11.5, "C22": 67.0, "C23": 23.7, "C33": 88.5, "C44": -0.2, "C55": 27.0, "C66": 25.7}, "density_g_per_cm3": 4.34}, "ground_state": {"method": "r²SCAN", "program": "dft", "energy_above_hull_meV_per_atom": 65, "magnetic_order": "none"}, "notes_on_the_results": {"notes": ["No moduli are given, since the strain ε₄ costs too little to tell whether the crystal is mechanically stable."]}, "run_times": {"this_property": ["r²SCAN relaxation in a fixed cell for the elastic constants, 7 runs (12 atoms, 180 k-points): from 16 s to 51 s (both of those: 5 steps) on 16 vCPUs, summing to 3.6 min.", "r²SCAN single point for the elastic constants (12 atoms, 180 k-points): 28 s on 4 vCPUs (Intel Xeon).", "Together these used 59 vCPU-minutes."]}}